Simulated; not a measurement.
{"formula": "LaMg3Cu8", "space_group": "R3m", "property": "relaxed structure and formation energy", "method": {"name": "r²SCAN", "program": "dft", "known_error": "On alloys and other crystals with few anions or none in our tests, it missed measured formation enthalpies by 0.05 eV per atom and volumes by 1.5% on average. Its competing phases and elements may have used any of our builds. Put on one zero, their energies agreed within 0.13 meV per atom in nine of ten, but about one magnetic run in fifty ended in another state."}, "notes": ["A learned potential took the relaxation's first steps, and DFT finished it. No distortion of lower symmetry was looked for, except any that an order of spins or orbitals brings, so the crystal may be unstable against one.", "The hull is built from a list of measured and predicted phases of these elements, in the same method. Most of those were relaxed by a learned potential and then loosely by DFT, which in a few left the potential's cell as it was.", "In our tests the cohesive energies of 22 transition metals missed by 0.4 eV per atom on average, and a compound carries its elements' errors in proportion.", "The states at the Fermi level are averaged over about 0.1 eV.", "A label such as Mg1 counts that element's sites, in the structure's order.", "The formation energy is relative to double hcp La, hcp Mg and fcc Cu.", "Our list of phases has no other structure of this formula, so none was compared."], "values": {"formation_energy_eV_per_atom": -0.12, "energy_above_hull_meV_per_atom": 31, "cohesive_energy_eV_per_atom": 3.47, "band_gap_eV": 0.0, "states_at_fermi_level_per_eV_per_atom": 0.6, "unenhanced_sommerfeld_coefficient_mJ_per_K2_per_mol_of_atoms": 1.41, "density_g_per_cm3": 6.53, "volume_Å3_per_atom": 15.26, "magnetic_order": "none", "dimensions_of_bonding": 3, "is_polar": true, "nearest_neighbours_Å": {"Cu–Cu": 2.48, "Mg–Cu": 2.81, "La–Cu": 2.96}, "neighbours": {"La": "12 Cu (3 at 2.96, 6 at 3.01 and 3 at 3.10 Å) and 4 Mg (3 at 3.21 and 1 at 3.26 Å)", "Mg1": "12 Cu (3 at 2.81, 3 at 2.92 and 6 at 2.98 Å), 3 Mg at 3.01 Å and 1 La at 3.26 Å", "Mg2": "12 Cu (3 at 2.82, 3 at 2.93 and 6 at 2.97 Å) and 4 Mg (1 at 2.92 and 3 at 3.01 Å)", "Mg3": "12 Cu (6 at 2.84, 3 at 3.00 and 3 at 3.38 Å), 1 Mg at 2.92 Å and 3 La at 3.21 Å", "Cu1": "6 Cu (3 at 2.56 and 3 at 2.68 Å), 3 La at 2.96 Å and 3 Mg at 3.00 Å [icosahedron]", "Cu2": "6 Cu (3 at 2.48 and 3 at 2.49 Å) and 6 Mg (3 at 2.92 and 3 at 2.93 Å) [icosahedron]", "Cu3": "6 Cu at 2.48 to 2.68 Å, 4 Mg (1 at 2.82, 2 at 2.98 and 1 at 3.38 Å) and 2 La at 3.01 Å [distorted icosahedron]", "Cu4": "6 Cu at 2.48 to 2.56 Å, 5 Mg (1 at 2.81, 2 at 2.84 and 2 at 2.97 Å) and 1 La at 3.10 Å [icosahedron]"}, "lowest_mixture_of_other_formulas": [{"formula": "LaMgCu5", "space_group": "Pnma", "share_of_atoms": 0.486, "formation_energy_eV_per_atom": -0.171, "structure_is_from": "Alexandria"}, {"formula": "MgCu2", "space_group": "Fd-3m", "share_of_atoms": 0.458, "formation_energy_eV_per_atom": -0.126, "structure_is_from": "the Materials Project"}, {"formula": "LaMg2Cu", "space_group": "Cmcm", "share_of_atoms": 0.056, "formation_energy_eV_per_atom": -0.171, "structure_is_from": "OQMD"}], "energy_above_that_mixture_meV_per_atom": 31}, "structure": {"cell": {"a": 5.017, "c": 25.198}, "sites": [["La", "3a", 0, 0, 0], ["Mg", "3a", 0, 0, 0.1293], ["Mg", "3a", 0, 0, 0.4953], ["Mg", "3a", 0, 0, 0.6114], ["Cu", "3a", 0, 0, 0.3093], ["Cu", "3a", 0, 0, 0.8119], ["Cu", "9b", 0.1661, 0.8339, 0.3991], ["Cu", "9b", 0.1684, 0.8316, 0.8918]], "relaxed_in": "r²SCAN", "before_relaxation": {"source": "a calculated one from the Alexandria database", "space_group": "R3m", "cell": {"a": 5.079, "c": 25.265}, "sites": [["La", "3a", 0, 0, 0], ["Mg", "3a", 0, 0, 0.1292], ["Mg", "3a", 0, 0, 0.4954], ["Mg", "3a", 0, 0, 0.612], ["Cu", "3a", 0, 0, 0.3097], ["Cu", "3a", 0, 0, 0.812], ["Cu", "9b", 0.1662, 0.8338, 0.3986], ["Cu", "9b", 0.1682, 0.8318, 0.892]]}}, "notes_on_the_results": {"notes": ["The relaxed crystal is itself among the listed phases, one from Alexandria.", "No lower state came from starting with parallel spins."]}, "run_times": {"relaxation_and_ground_state": ["The learned potential PET-MAD, first guess at the structure, which DFT may not use (12 atoms): 9 s on 4 vCPUs (Intel Xeon).", "r²SCAN single point, 5 runs (12 atoms): from 16 s (196 k-points, light settings) to 37 s (500 k-points) on 4 vCPUs, summing to 2.1 min.", "r²SCAN relaxation (12 atoms, 242 k-points, 4 steps): 10 s on 16 vCPUs (AMD EPYC).", "r²SCAN single point with band energies (12 atoms, 256 k-points, bands at 150 k-points): 16 s on 16 vCPUs (AMD EPYC).", "Together these used 16 vCPU-minutes."]}}